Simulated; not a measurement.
{"material": "amorphous SiO₂/largely crystalline HfO₂ with an oxide layer of 75% Al and 25% Nb", "family": "dipole layers between amorphous silica and largely crystalline hafnia", "design": {"dopant": "Nb", "codopant": "Al", "share": 75}, "added_cations_1e14_per_cm2": {"Al": 5.44, "Nb": 1.81}, "method": "Learned potentials made this structure. NEP89 quenched the two films, and PET-MAD relaxed them, and then, with every mass set to 25 u, melted the middle of the stack at 5000 K, held it at 3200 K for 4.5 ps, cooled it to 1400 K in 9 ps and then to 100 K, and relaxed it. r²SCAN at 500 eV (PAW, Γ point, dipole correction) then relaxed it for up to 12 steps, towards 0.12 eV/Å. Atoms tagged 0 stayed where the potentials put them, and those tagged 2 moved as one body. The undoped stacks' and crystalline oxides' values were calculated beforehand in the DFT code, with the same PAW files. A threshold shift is the vacuum step of a blank, which is the same stack with a layer of HfO₂, less this stack's.", "check_against_measurements": "This method missed its check: for six elements, differences between mean shifts were 0.32 V off, where 0.25 was allowed and predicting no change gives 0.44. That supports a large change's direction, and not its size. The other quantities are unchecked. Measured with Al alone, in other stacks: +40 mV for each 10¹⁴/cm² (Suarez-Segovia et al., IEEE Electron Device Letters), and +0.12 V for 0.56 nm of its oxide (Zheng et al., IEEE Transactions on Electron Devices, 2022). No measured shift was compared for Nb.", "limits": "There is no silicon channel, gate metal or fixed charge, and the layer was put at the interface by hand. The potentials have no explicit long-range electrostatics. PET-MAD's energies favour large dipoles more than r²SCAN's do, so it probably exaggerates differences between layers. The slab's free faces can set its gap. The melt's height is fixed by an assumed volume for each oxide, which the added thickness mostly repeats.", "note": "This is one small glass. Its step scatters from glass to glass by 0.6 to 1.2 V, depending on the layer, so only the mean of many is a prediction. A state's shares are as the DFT code divides it among the atoms, and another division would give other shares.", "zero_of_the_shifts": "The blank only adds HfO₂ to HfO₂, which should shift nothing, yet its vacuum step lies 0.26 ± 0.05 V from that of the stack with no layer, for an unknown cause. So the zero of these shifts is unsure by about that much, and those from the blank were mostly more negative than the measured ones.", "threshold_shift_of_all_cells_V": {"mean": 0.291, "standard_error": 0.074, "cells": 128, "mean_from_the_stack_with_no_layer": 0.556}, "r2SCAN": {"vacuum_step_hafnia_less_silica_eV": -1.233, "slab_gap_eV": 3.745, "highest_filled_state_shares": {"Si": 0.0, "O": 0.95, "Hf": 0.04, "Nb": 0.0, "Al": 0.0}, "lowest_empty_state_shares": {"Si": 0.0, "O": 0.31, "Hf": 0.02, "Nb": 0.66, "Al": 0.01}, "threshold_shift_V": -0.551, "largest_force_left_eV_per_angstrom": 0.081, "dopants": {"Al": {"effective_coordination_number": 3.95, "oxygen_bond_angstrom": 1.788, "share_of_its_oxygens_on_Si": 0.45, "share_of_its_oxygens_on_Hf": 0.55}, "Nb": {"effective_coordination_number": 3.9, "oxygen_bond_angstrom": 1.878, "share_of_its_oxygens_on_Si": 0.25, "share_of_its_oxygens_on_Hf": 0.38}}, "Si_O_Si_bridges": 41, "oxygens_on_one_Si": 14, "O_O_bonds": 0}, "structure_from_the_learned_potentials": {"cell_angstrom": [10.5, 10.5, 29.0], "elements": "Si Si Si O O Si O Si O O O O O Si O Si O Si O O O Si O O Si O O O O O Si Si Si O Si Si O Si O O O O Si O Si O O O O O Si Si O O O Si Si O O O Si O O Si O O O O O O O O O O Hf O Hf Hf Hf O O Hf O O O O O O Hf Hf O Hf Hf O O Hf Hf O O Hf Hf Hf O O O Hf O Hf O Hf Hf O O O O O Hf O O Hf O O O O O O O O O O Hf O O O O O Hf O O Hf O O O Hf O O O O Nb O Al O O Al O O Al Nb O Al O O Al O O Al", "tags": "0111111110000101010111011111001000110011111001111100000000010000100101112111222211211221122121221212212121112212111211221111212112112221212222211111111111111111111111", "positions_angstrom": [[6.223, 4.49, 6.605], [6.65, 4.694, 9.541], [8.416, 2.643, 10.64], [3.143, 0.394, 17.893], [5.911, 6.963, 13.39], [1.544, 5.557, 10.641], [1.01, 5.025, 9.217], [10.218, 6.995, 12.51], [0.276, 5.738, 11.662], [4.187, 0.811, 5.955], [7.568, 8.087, 6.057], [6.368, 3.982, 8.133], [7.666, 4.291, 5.858], [4.772, 6.124, 14.186], [9.73, 7.758, 7.538], [5.51, 0.626, 11.633], [4.166, 2.169, 8.149], [7.166, 2.539, 13.213], [9.373, 4.705, 7.792], [8.43, 2.208, 12.201], [2.535, 1.634, 12.784], [2.933, 10.499, 12.425], [4.89, 8.663, 6.41], [2.284, 9.912, 13.824], [7.167, 7.792, 12.697], [7.79, 5.896, 9.59], [6.705, 7.89, 11.131], [6.778, 10.461, 10.889], [3.679, 10.112, 8.248], [10.27, 10.38, 7.265], [7.448, 0.123, 9.392], [9.988, 9.17, 8.279], [6.169, 7.696, 6.866], [6.127, 0.39, 8.43], [6.582, 6.99, 9.826], [3.54, 1.702, 16.768], [9.416, 6.224, 5.508], [9.2, 7.764, 6.003], [9.734, 3.431, 10.186], [2.517, 4.43, 11.243], [4.522, 10.174, 12.504], [8.6, 6.991, 12.685], [1.38, 8.556, 10.472], [8.571, 9.499, 8.956], [10.389, 3.931, 8.804], [2.136, 7.102, 10.414], [8.332, 1.464, 9.543], [7.057, 3.534, 10.565], [0.151, 8.315, 11.568], [7.431, 9.24, 13.343], [9.216, 4.729, 6.162], [3.746, 9.859, 6.628], [6.428, 7.874, 8.489], [5.076, 3.48, 6.0], [2.205, 9.547, 6.088], [0.645, 10.102, 5.932], [0.906, 2.618, 6.263], [0.977, 9.071, 8.899], [0.717, 1.18, 5.46], [5.457, 5.763, 9.952], [3.995, 2.358, 6.529], [5.842, 6.102, 6.567], [2.51, 2.918, 6.137], [4.596, 0.791, 8.911], [4.453, 1.083, 10.47], [0.59, 2.769, 7.883], [10.373, 3.712, 5.586], [2.256, 9.786, 11.138], [10.183, 8.895, 5.237], [4.426, 8.584, 19.733], [5.829, 1.947, 12.484], [3.381, 2.84, 17.939], [9.844, 4.678, 21.941], [7.9, 0.187, 16.352], [7.934, 4.761, 18.385], [2.67, 5.295, 18.615], [1.095, 0.543, 22.234], [6.344, 8.452, 23.331], [2.84, 3.205, 23.333], [6.344, 9.926, 21.942], [5.785, 3.86, 18.754], [9.894, 2.266, 19.594], [6.343, 1.953, 21.748], [1.212, 0.606, 19.956], [3.228, 4.762, 16.118], [4.592, 1.908, 23.706], [1.093, 1.914, 23.706], [4.636, 1.14, 20.135], [6.368, 2.223, 19.696], [9.843, 3.207, 23.333], [2.845, 9.928, 21.947], [9.727, 7.454, 19.554], [6.34, 3.204, 23.333], [3.883, 7.261, 17.674], [1.094, 7.162, 23.707], [9.846, 8.456, 23.335], [4.511, 9.191, 17.669], [2.844, 1.956, 21.748], [6.672, 1.226, 18.06], [4.593, 0.542, 22.233], [4.591, 5.79, 22.226], [8.628, 10.346, 14.562], [6.346, 7.202, 21.744], [4.67, 6.036, 20.086], [8.089, 1.909, 23.704], [8.099, 10.157, 18.381], [5.536, 5.576, 15.54], [2.914, 7.13, 19.602], [8.094, 7.159, 23.7], [1.093, 5.795, 22.23], [6.279, 7.479, 19.622], [1.089, 4.356, 23.76], [8.118, 3.306, 19.784], [9.991, 4.013, 18.359], [7.359, 3.561, 16.568], [4.592, 4.35, 23.754], [0.949, 9.922, 18.022], [0.832, 6.03, 20.076], [9.849, 1.958, 21.75], [2.844, 8.454, 23.333], [1.659, 9.021, 16.391], [7.391, 1.617, 14.524], [9.724, 8.893, 17.978], [8.143, 0.812, 20.103], [8.092, 4.351, 23.756], [8.116, 6.028, 20.076], [9.846, 9.928, 21.946], [8.072, 8.588, 19.873], [9.941, 0.927, 18.105], [6.342, 4.675, 21.941], [2.805, 1.802, 19.625], [9.217, 6.444, 17.804], [4.595, 7.157, 23.7], [2.842, 7.205, 21.746], [9.854, 7.208, 21.747], [1.288, 3.17, 19.844], [8.092, 5.79, 22.229], [6.41, 6.173, 18.051], [2.84, 4.678, 21.944], [8.093, 0.54, 22.233], [4.596, 9.598, 23.758], [8.092, 9.6, 23.759], [1.096, 9.604, 23.763], [4.528, 5.178, 17.756], [3.367, 7.064, 14.55], [10.338, 0.761, 14.262], [8.432, 5.85, 15.332], [4.992, 1.739, 16.111], [9.729, 6.939, 15.948], [1.569, 3.936, 13.967], [6.788, 1.748, 16.32], [0.406, 6.83, 14.014], [3.949, 4.891, 13.479], [1.053, 4.668, 18.94], [4.377, 9.339, 15.749], [9.313, 8.593, 15.316], [2.823, 3.646, 12.733], [2.049, 5.44, 14.959], [7.007, 4.049, 13.662], [7.084, 4.718, 15.253], [0.863, 5.912, 16.339], [1.304, 8.418, 19.306], [2.88, 8.783, 15.133], [6.413, 8.966, 18.061], [2.311, 1.623, 15.738], [1.513, 1.075, 14.324]]}, "structure_after_r2SCAN": {"cell_angstrom": [10.5, 10.5, 29.0], "elements": "Si Si Si O O Si O Si O O O O O Si O Si O Si O O O Si O O Si O O O O O Si Si Si O Si Si O Si O O O O Si O Si O O O O O Si Si O O O Si Si O O O Si O O Si O O O O O O O O O O Hf O Hf Hf Hf O O Hf O O O O O O Hf Hf O Hf Hf O O Hf Hf O O Hf Hf Hf O O O Hf O Hf O Hf Hf O O O O O Hf O O Hf O O O O O O O O O O Hf O O O O O Hf O O Hf O O O Hf O O O O Nb O Al O O Al O O Al Nb O Al O O Al O O Al", "tags": "0111111110000101010111011111001000110011111001111100000000010000100101112111222211211221122121221212212121112212111211221111212112112221212222211111111111111111111111", "positions_angstrom": [[6.223, 4.49, 6.605], [6.656, 4.684, 9.543], [8.425, 2.621, 10.58], [3.437, 0.269, 17.796], [6.082, 6.843, 13.342], [1.645, 5.496, 10.587], [1.053, 4.987, 9.179], [10.342, 6.908, 12.476], [0.395, 5.657, 11.626], [4.187, 0.811, 5.955], [7.568, 8.087, 6.057], [6.368, 3.982, 8.133], [7.666, 4.291, 5.858], [4.958, 5.978, 14.121], [9.73, 7.758, 7.538], [5.584, 0.575, 11.612], [4.166, 2.169, 8.149], [7.274, 2.414, 13.173], [9.373, 4.705, 7.792], [8.478, 2.088, 12.102], [2.686, 1.519, 12.72], [3.058, 10.388, 12.36], [4.89, 8.663, 6.41], [2.465, 9.794, 13.776], [7.31, 7.71, 12.658], [7.807, 5.872, 9.558], [6.812, 7.867, 11.11], [6.861, 10.459, 10.863], [3.679, 10.112, 8.248], [10.27, 10.38, 7.265], [7.467, 0.138, 9.354], [9.988, 9.17, 8.279], [6.169, 7.696, 6.866], [6.127, 0.39, 8.43], [6.617, 6.976, 9.812], [3.8, 1.573, 16.678], [9.416, 6.224, 5.508], [9.2, 7.764, 6.003], [9.736, 3.442, 10.181], [2.634, 4.371, 11.17], [4.642, 10.034, 12.413], [8.727, 6.886, 12.639], [1.44, 8.497, 10.429], [8.571, 9.499, 8.956], [10.389, 3.931, 8.804], [2.204, 7.049, 10.339], [8.338, 1.494, 9.433], [7.062, 3.51, 10.555], [0.245, 8.243, 11.552], [7.589, 9.148, 13.306], [9.216, 4.729, 6.162], [3.746, 9.859, 6.628], [6.428, 7.874, 8.489], [5.076, 3.48, 6.0], [2.205, 9.547, 6.088], [0.645, 10.102, 5.932], [0.906, 2.618, 6.263], [0.977, 9.071, 8.899], [0.717, 1.18, 5.46], [5.481, 5.763, 9.964], [3.995, 2.358, 6.529], [5.842, 6.102, 6.567], [2.51, 2.918, 6.137], [4.596, 0.791, 8.911], [4.507, 1.074, 10.476], [0.59, 2.769, 7.883], [10.373, 3.712, 5.586], [2.355, 9.697, 11.082], [10.183, 8.895, 5.237], [4.733, 8.476, 19.612], [5.883, 1.864, 12.515], [3.658, 2.72, 17.841], [10.158, 4.565, 21.838], [8.202, 0.113, 16.292], [8.25, 4.64, 18.288], [2.97, 5.187, 18.53], [1.409, 0.43, 22.131], [6.658, 8.338, 23.228], [3.154, 3.092, 23.23], [6.658, 9.812, 21.839], [6.048, 3.725, 18.674], [10.198, 2.155, 19.493], [6.657, 1.84, 21.646], [1.52, 0.489, 19.862], [3.444, 4.636, 16.046], [4.906, 1.795, 23.603], [1.407, 1.8, 23.604], [4.932, 1.023, 20.044], [6.66, 2.099, 19.598], [10.157, 3.094, 23.231], [3.159, 9.815, 21.845], [10.028, 7.346, 19.469], [6.654, 3.09, 23.23], [4.2, 7.146, 17.576], [1.408, 7.048, 23.604], [10.16, 8.343, 23.232], [4.839, 9.074, 17.558], [3.158, 1.842, 21.645], [6.882, 1.047, 17.982], [4.907, 0.428, 22.13], [4.905, 5.676, 22.124], [8.836, 10.239, 14.486], [6.66, 7.088, 21.641], [4.98, 5.921, 19.97], [8.403, 1.795, 23.602], [8.382, 10.029, 18.298], [5.736, 5.419, 15.47], [3.218, 7.026, 19.499], [8.408, 7.045, 23.597], [1.407, 5.681, 22.128], [6.588, 7.344, 19.51], [1.403, 4.242, 23.657], [8.414, 3.176, 19.659], [10.302, 3.905, 18.267], [7.61, 3.412, 16.493], [4.906, 4.236, 23.652], [1.239, 9.814, 17.95], [1.131, 5.915, 19.975], [10.163, 1.844, 21.647], [3.158, 8.34, 23.23], [1.914, 8.902, 16.313], [7.574, 1.482, 14.454], [10.02, 8.794, 17.929], [8.447, 0.698, 20.0], [8.406, 4.238, 23.653], [8.417, 5.904, 19.976], [10.16, 9.815, 21.844], [8.36, 8.466, 19.79], [10.249, 0.828, 18.009], [6.656, 4.562, 21.838], [3.106, 1.685, 19.533], [9.494, 6.347, 17.724], [4.909, 7.043, 23.597], [3.156, 7.092, 21.644], [10.168, 7.094, 21.644], [1.593, 3.057, 19.749], [8.406, 5.677, 22.126], [6.717, 6.031, 17.942], [3.154, 4.564, 21.842], [8.407, 0.426, 22.131], [4.91, 9.485, 23.655], [8.406, 9.487, 23.656], [1.41, 9.49, 23.66], [4.82, 5.058, 17.678], [3.566, 6.925, 14.491], [10.543, 0.643, 14.179], [8.639, 5.714, 15.282], [5.248, 1.596, 16.015], [9.944, 6.822, 15.856], [1.758, 3.81, 13.9], [7.037, 1.616, 16.256], [0.559, 6.737, 13.961], [4.133, 4.759, 13.394], [1.36, 4.554, 18.85], [4.634, 9.197, 15.642], [9.479, 8.482, 15.275], [2.979, 3.549, 12.64], [2.26, 5.305, 14.902], [7.168, 3.928, 13.617], [7.298, 4.582, 15.203], [1.09, 5.811, 16.274], [1.615, 8.304, 19.214], [3.117, 8.663, 15.06], [6.738, 8.794, 17.922], [2.551, 1.504, 15.672], [1.712, 0.966, 14.28]]}, "run_times": ["melt and quench of 2 cells with the learned potential PET-MAD, 64 runs (166 atoms): 2,433 to 7,485 s each on 4 vCPUs (AMD EPYC, Intel Xeon).", "r²SCAN relaxation, 128 runs (166 atoms): 93 to 1,123 s each on 16 vCPUs (AMD EPYC, Intel Xeon).", "HSE06 single point, 4 runs (166 atoms): 483 to 681 s each on 16 vCPUs (AMD EPYC)."]}